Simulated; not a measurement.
{"material": "amorphous Zn₄₀B₂₄Ge₁₈Si₁₈ oxide", "nominal_atomic_percent": {"B": 9.68, "Ge": 7.26, "O": 59.68, "Si": 7.26, "Zn": 16.13}, "how_its_cells_were_made": "The learned potential PET-MAD-S 1.6 cooled 6 melts of about 99 atoms (starting temperature 3000 to 3800 K) at 82 to 110 K/ps, with its pressure corrected to DFT's, to 45% of their starting temperature, and then to 300 K in a few ps. VASP, in r²SCAN+rVV10 without spin, then relaxed each glass's atoms and volume at 0 K. Springs kept the hot anions from pairing. So fast a quench leaves more disorder than a real glass has, and the composition may really crystallise or unmix.", "caution": "Some of these results are doubtful; see the notes after them.", "cell": "Number 4 of 6. One cell's values scatter about the glass's.", "atoms_in_the_cell": {"B": 8, "Ge": 8, "O": 58, "Si": 7, "Zn": 16}, "structure": {"method": "A learned potential's quench, last relaxed in r²SCAN+rVV10 by our DFT code.", "cubic_cell_side_angstrom": 10.723, "positions_angstrom": {"B": [[3.75, 7.82, 8.8], [6.9, 0.22, 8.65], [1.75, 8.97, 9.86], [2.2, 7.92, 4.69], [6.13, 6.76, 9.22], [0.54, 2.36, 8.75], [2.19, 7.35, 6.95], [8.48, 5.02, 4.87]], "Ge": [[7.15, 10.57, 4.56], [3.46, 10.52, 8.44], [3.89, 0.63, 0.77], [4.47, 1.11, 5.48], [0.78, 1.86, 4.82], [5.08, 3.87, 7.19], [9.25, 3.47, 0.82], [9.3, 8.5, 3.88]], "O": [[10.29, 7.75, 5.13], [2.53, 10.54, 1.42], [3.45, 3.93, 7.72], [4.4, 4.98, 1.59], [5.76, 3.29, 0.11], [0.1, 6.51, 1.56], [8.78, 3.03, 6.94], [9.96, 8.83, 7.65], [10.29, 9.57, 2.91], [8.72, 4.95, 1.61], [8.28, 3.56, 9.97], [0.19, 3.27, 0.51], [5.64, 2.76, 2.58], [2.89, 8.18, 9.92], [1.42, 3.38, 5.42], [0.75, 8.93, 10.69], [6.88, 7.67, 8.58], [1.81, 9.92, 8.74], [4.17, 0.65, 9.75], [5.63, 7.76, 5.55], [8.66, 7.29, 2.79], [0.29, 3.7, 8.43], [9.72, 1.93, 4.59], [1.03, 0.83, 6.21], [7.48, 0.82, 9.6], [10.34, 1.35, 8.72], [2.6, 6.94, 1.77], [9.22, 6.42, 7.43], [5.14, 2.78, 5.75], [7.66, 6.08, 5.02], [2.13, 8.82, 3.67], [1.61, 4.58, 2.59], [7.82, 3.76, 4.64], [0.92, 1.4, 3.1], [7.74, 0.13, 2.99], [8.65, 2.04, 1.58], [6.27, 3.26, 8.34], [7.43, 1.28, 5.56], [5.82, 5.37, 6.75], [3.12, 6.97, 7.85], [8.1, 9.18, 5.02], [5.42, 10.49, 4.89], [3.72, 0.89, 7.08], [4.79, 6.98, 9.49], [2.07, 5.29, 10.68], [9.81, 4.96, 5.09], [2.23, 6.54, 4.49], [3.19, 1.37, 4.38], [0.95, 6.76, 7.06], [4.32, 9.01, 8.17], [6.46, 10.46, 7.58], [6.61, 5.56, 9.7], [5.2, 5.5, 4.22], [2.36, 8.35, 6.0], [5.38, 0.18, 1.43], [1.87, 2.1, 8.94], [8.73, 7.21, 0.09], [3.47, 2.44, 1.11]], "Si": [[6.05, 6.26, 5.38], [10.23, 7.5, 6.74], [4.78, 3.44, 1.4], [1.51, 5.73, 1.42], [9.18, 6.53, 1.44], [8.48, 2.48, 5.47], [6.7, 3.98, 9.73]], "Zn": [[0.18, 10.51, 7.66], [3.63, 5.98, 3.22], [8.82, 7.57, 9.02], [8.61, 2.1, 8.63], [0.95, 5.07, 4.48], [1.24, 8.71, 1.81], [6.0, 8.65, 7.11], [6.86, 1.29, 1.68], [2.49, 10.66, 3.36], [2.11, 4.13, 9.22], [1.55, 2.74, 1.78], [9.9, 4.64, 7.21], [9.67, 0.71, 2.68], [2.28, 2.45, 7.0], [3.77, 6.37, 0.27], [5.9, 3.73, 4.12]]}}, "density": {"method": "The volume that VASP's r²SCAN+rVV10 gave after the learned potential's quench.", "known_error": "It was 4% from the measured density (root mean square) in 45 oxide glasses and dense films.", "g_per_cm3": 3.82}, "thermal_conductivity": {"method": "Calculated by the harmonic theory of Allen and Feldman, in r²SCAN+rVV10 without spin, by our plane-wave PAW DFT code. That relaxed the cell's atoms again at its volume, to 0.003 eV/Å, and found its force constants by perturbation theory, at 500 eV and Γ. They were interpolated to 4×4×4 wavevectors, with the long-ranged forces of the Born charges. A mode's diffusivity sums its couplings to the others by the heat flux, and we gave that sum's delta function a Gaussian's standard deviation of 1.3 meV, which is four spacings of the lower half of the modes. The modes have Bose–Einstein statistics, and the structure is frozen at every temperature. Anharmonicity, the long free paths of sound waves, any electrons' heat and a film's interfaces are left out.", "known_error": "It usually reads low, and it failed its check on films. For about 55 bulk oxide glasses at room temperature, it gave a median 0.8 of the measured value, and 0.65 to 1.1 for eight in ten. About a quarter of those were measured as diffusivities, which we multiplied by our own heat capacities. For 19 oxide and nitride films the median was 0.8 too, but that range was 0.5 to 1.6, and it predicted the changes between one laboratory's films no better than assuming none. In–Zn and In–Ga–Zn oxides read 0.45 to 0.75, and no oxide of Hf or Zr could be checked. Other temperatures are nearly unchecked, and the cold values can be much lower still, as Si₃N₄'s was at 100 K.", "at_300_k_w_per_m_k": 0.608, "along_x_y_and_z_at_300_k_w_per_m_k": [0.646, 0.585, 0.592], "by_temperature_w_per_m_k": {"100 K": 0.382, "150 K": 0.48, "200 K": 0.539, "250 K": 0.579, "300 K": 0.608, "400 K": 0.645, "500 K": 0.667, "600 K": 0.682}}, "dielectric_response": {"method": "Perturbation theory in r²SCAN+rVV10 by our DFT code, on a shifted 2×2×2 mesh, with the ions' part from the harmonic modes at Γ. One soft mode can dominate that part in a cell.", "known_error": "These weren't themselves checked against measurements. In 356 oxide cells both constants were a median 2% above those of a method in VASP, whose static constant erred by about 25% against measured oxides. That one was 1.6 to 1.8 times too high for five of nine films with much La or Zr, and only 0.4 to 0.6 of the four highest measured constants, those of Nb₂O₅, SrTa₂O₆, LaLuO₃ and a bismuth borate.", "electronic_dielectric_constant": 2.89, "static_dielectric_constant": 7.31, "mean_born_charges_e": {"B": 2.15, "Ge": 3.28, "O": -1.72, "Si": 3.21, "Zn": 2.12}}, "notes_on_the_results": {"caution": ["In this cell, as last relaxed in r²SCAN+rVV10 by our DFT code, boron has only two neighbours within 2 Å at 1 of 8 sites. The learned potential's fast quench often leaves such atoms, which a real glass needn't have. In r²SCAN+rVV10, cells with them typically have a harmonic mode at 1,800 to 2,100 cm⁻¹, which cells without them lack."]}, "run_times": ["r²SCAN+rVV10 relaxation, perturbation theory with a field and Allen–Feldman sums in our DFT code (97 atoms): 484 s on 16 vCPUs (AMD EPYC)."]}